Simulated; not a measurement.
{"formula": "Ba4Ga4SnSe12", "space_group": "P-42_1c", "property": "relaxed structure and ground state", "method": {"name": "LDA", "program": "dft", "in_general": "The crystal is relaxed with density functional theory in a plane-wave PAW code, using LDA, the local density approximation, with spin. DFT starts from a learned potential's guess (PET-MAD or PET-OMat) where that lies near the starting structure, and from the starting structure too where the guess goes far. A few collinear magnetic orders are tried wherever a moment survives, and the relaxation keeps the starting symmetry unless such an order lowers it. All this is at 0 K, for perfectly ordered crystals, without zero-point energy, spin–orbit coupling, a Hubbard U or long-range dispersion forces.", "caveats": ["Its PAW files were made for PBE, and in tests two programs' LDA formation energies typically differed by 0.01 eV per atom, and by 0.02 in oxides."]}, "structure": {"cell": {"a": 13.445, "c": 6.333}, "sites": [["Ba", "8e", 0.0201, 0.307, 0.4539], ["Ga", "8e", 0.1427, 0.7559, 0.9463], ["Sn", "2a", 0, 0, 0], ["Se", "8e", 0.0122, 0.6402, 0.9563], ["Se", "8e", 0.0912, 0.8938, 0.7309], ["Se", "8e", 0.1936, 0.7961, 0.2984]], "relaxed_in": "LDA", "starting_structure": "a measured one from the Crystallography Open Database", "before_relaxation": {"space_group": "P-42_1c", "cell": {"a": 13.607, "c": 6.509}, "sites": [["Ba", "8e", 0.0213, 0.3015, 0.4539], ["Ga", "8e", 0.1412, 0.7594, 0.9468], ["Sn", "2a", 0, 0, 0], ["Se", "8e", 0.0125, 0.6402, 0.9571], ["Se", "8e", 0.0877, 0.899, 0.7508], ["Se", "8e", 0.1962, 0.793, 0.2931]]}}, "values": {"volume_Å3_per_atom": 27.26, "density_g_per_cm3": 5.5, "formation_energy_eV_per_atom": -1.182, "band_gap_eV": 1.34, "least_direct_gap_eV": 1.34, "magnetic_order": "none"}, "measured": ["Measured at 153 K: a = 13.607 Å and c = 6.509 Å (Yin et al., Dalton Transactions, 2014; COD 7033349). The relaxed volume is 5.0% smaller. In the measured cell, the relaxed fractional coordinates put every atom within 0.16 Å of its measured place. One Sn atom's 4 nearest Se in the measured crystal lie at a mean of 2.44 Å, and in the relaxed one the same atoms lie at a mean of 2.54 Å. Either the calculation or the measurement may be at fault, since published coordinates are often much less sure than the cell."], "notes_on_the_results": {"notes": ["Relaxed Ba₄Ga₄SnSe₁₂: space group P-42_1c, 42 atoms in the primitive cell, 27.26 Å³ per atom, 5.50 g/cm³", "Neighbours: Ba has 9 Se (8 at 3.20 to 3.55 and 1 at 4.17 Å) and 3 Ga (1 at 3.77, 1 at 3.90 and 1 at 3.98 Å) [1 more Se at 4.78 Å]. Ga has 4 Se at 2.35 to 2.41 Å [GaSe₄ tetrahedron, angles 101 to 116°]. Sn has 4 Se at 2.54 Å [SnSe₄ tetrahedron, angles 96 to 117°]. Se1 has 1 Ga at 2.35 Å and 4 Ba at 3.20 to 3.29 Å. Se2 has 1 Ga at 2.40 Å, 1 Sn at 2.54 Å (Ga–Se–Sn 101°) and 2 Ba at 3.34 and 3.55 Å. Se3 has 2 Ga at 2.39 and 2.41 Å (106° apart) and 3 Ba (1 at 3.30, 1 at 3.34 and 1 at 4.17 Å). The shortest Ga–Sn distance is 3.82 Å and Ga–Ga 3.83 Å.", "Formation energy: −1.182 eV per atom, from bcc Ba (space group Im-3m), α-Ga (space group Cmce), white Sn (space group I4_1/amd; LDA puts this form 18 meV per atom lower than grey Sn) and trigonal Se (space group P3_121).", "Magnetism: no moments survive from a start with parallel spins.", "Band gap (LDA): 1.34 eV, direct, at Γ."]}, "run_times": {"this_calculation": ["The learned potential PET-MAD, first guess at the structure, which DFT may not use (42 atoms): 18 s on 4 vCPUs (AMD EPYC).", "LDA single point, 2 runs (42 atoms): 68 s (32 k-points) and 92 s (8 k-points, spin-polarised) on 4 vCPUs (AMD EPYC).", "LDA relaxation (42 atoms, 8 k-points, 6 steps): 23 s on 16 vCPUs (AMD EPYC).", "LDA single point with band energies, 2 runs (42 atoms, 8 k-points): 36 s (bands at 14 k-points) and 97 s (bands at 46 k-points) on 16 vCPUs (Intel Xeon).", "Together these used 53 vCPU-minutes."]}}